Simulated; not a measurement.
{"material": "amorphous SiO₂/largely crystalline HfO₂ with an oxide layer of 50% Li and 50% U", "family": "dipole layers between amorphous silica and largely crystalline hafnia", "design": {"dopant": "Li", "codopant": "U", "share": 50}, "added_cations_1e14_per_cm2": {"Li": 3.63, "U": 3.63}, "method": "Learned potentials made this structure. NEP89 quenched the two films, and PET-MAD relaxed them, and then, with every mass set to 25 u, melted the middle of the stack at 5000 K, held it at 3200 K for 4.5 ps, cooled it to 1400 K in 9 ps and then to 100 K, and relaxed it. r²SCAN at 500 eV (PAW, Γ point, dipole correction) then relaxed it for up to 12 steps, towards 0.12 eV/Å. Atoms tagged 0 stayed where the potentials put them, and those tagged 2 moved as one body. The undoped stacks' and crystalline oxides' values were calculated beforehand in the DFT code, with the same PAW files. A threshold shift is the vacuum step of a blank, which is the same stack with a layer of HfO₂, less this stack's.", "check_against_measurements": "This method missed its check: for six elements, differences between mean shifts were 0.32 V off, where 0.25 was allowed and predicting no change gives 0.44. That supports a large change's direction, and not its size. The other quantities are unchecked. No measured shift was compared for Li. No measured shift was compared for U.", "limits": "There is no silicon channel, gate metal or fixed charge, and the layer was put at the interface by hand. The potentials have no explicit long-range electrostatics. PET-MAD's energies favour large dipoles more than r²SCAN's do, so it probably exaggerates differences between layers. The slab's free faces can set its gap. The melt's height is fixed by an assumed volume for each oxide, which the added thickness mostly repeats.", "note": "This is one small glass. Its step scatters from glass to glass by 0.6 to 1.2 V, depending on the layer, so only the mean of many is a prediction. A state's shares are as the DFT code divides it among the atoms, and another division would give other shares.", "zero_of_the_shifts": "The blank only adds HfO₂ to HfO₂, which should shift nothing, yet its vacuum step lies 0.26 ± 0.05 V from that of the stack with no layer, for an unknown cause. So the zero of these shifts is unsure by about that much, and those from the blank were mostly more negative than the measured ones.", "threshold_shift_of_all_cells_V": {"mean": -0.603, "standard_error": 0.077, "cells": 122, "mean_from_the_stack_with_no_layer": -0.338}, "r2SCAN": {"vacuum_step_hafnia_less_silica_eV": -1.703, "slab_gap_eV": 1.965, "highest_filled_state_shares": {"O": 0.88, "Si": 0.0, "Hf": 0.03, "U": 0.08, "Li": 0.02}, "lowest_empty_state_shares": {"O": 0.12, "Si": 0.0, "Hf": 0.0, "U": 0.87, "Li": 0.0}, "threshold_shift_V": -0.127, "largest_force_left_eV_per_angstrom": 0.334, "dopants": {"Li": {"effective_coordination_number": 3.51, "oxygen_bond_angstrom": 2.001, "share_of_its_oxygens_on_Si": 0.14, "share_of_its_oxygens_on_Hf": 0.71}, "U": {"effective_coordination_number": 5.15, "oxygen_bond_angstrom": 2.066, "share_of_its_oxygens_on_Si": 0.3, "share_of_its_oxygens_on_Hf": 0.5}}, "Si_O_Si_bridges": 44, "oxygens_on_one_Si": 8, "O_O_bonds": 0}, "structure_from_the_learned_potentials": {"cell_angstrom": [10.5, 10.5, 29.0], "elements": "O O Si O O Si O O O O Si Si O Si O O Si Si Si O Si O O O Si Si O O O O Si Si O O O O Si O O O O O Si O Si Si O Si O O O O Si O O O O O O O O Si O Si Si Si O O Si O O O O O Hf O O O O O O Hf Hf Hf Hf O Hf Hf O O O O O O O Hf O Hf O O O O O O Hf O Hf Hf O O Hf O Hf O O O O O Hf Hf Hf O O Hf O O O Hf O O O Hf Hf O O Hf O O O O Hf Hf O O U O O O O Li O U U O U Li O O Li O Li O O O O O", "tags": "1001110011011110011100101001010001101000000101000011000101100111111101012112212121111221111122222121122112221122212211111111222211122122121122221111111111111111111111", "positions_angstrom": [[0.244, 3.041, 11.278], [4.109, 6.675, 7.449], [1.584, 4.051, 7.972], [9.821, 9.824, 12.139], [9.033, 7.544, 11.547], [0.918, 4.51, 10.938], [2.352, 7.379, 5.696], [8.678, 5.124, 7.589], [7.539, 5.504, 10.954], [8.667, 3.439, 9.636], [1.629, 8.667, 6.416], [8.954, 5.94, 11.525], [1.57, 5.147, 12.27], [2.096, 8.664, 9.607], [3.726, 2.017, 10.277], [1.655, 8.47, 8.043], [7.398, 9.168, 8.505], [3.824, 6.747, 14.356], [8.52, 10.259, 11.23], [4.22, 3.328, 12.8], [3.836, 0.393, 6.274], [2.869, 3.189, 7.504], [3.434, 7.094, 12.82], [0.127, 3.354, 7.808], [4.216, 7.457, 11.468], [7.943, 5.652, 6.225], [7.91, 9.407, 5.405], [0.838, 8.401, 10.576], [6.96, 10.434, 7.585], [3.276, 7.686, 10.158], [5.672, 6.67, 7.869], [6.789, 10.482, 5.964], [5.194, 10.15, 5.724], [2.639, 10.177, 9.845], [5.222, 7.398, 14.811], [5.534, 3.272, 6.63], [10.412, 8.316, 11.892], [0.074, 8.82, 5.928], [6.182, 8.06, 8.565], [6.534, 6.389, 6.538], [7.602, 4.289, 5.353], [2.514, 9.981, 6.022], [3.943, 3.288, 6.275], [5.347, 10.482, 9.977], [9.007, 8.393, 6.131], [5.678, 10.244, 11.572], [3.984, 0.674, 7.88], [2.973, 6.073, 6.443], [8.116, 2.613, 7.256], [3.692, 1.853, 5.52], [5.107, 6.161, 11.175], [1.8, 4.351, 9.584], [9.042, 3.619, 8.104], [3.614, 4.779, 5.621], [7.008, 1.477, 5.32], [5.022, 8.811, 11.874], [8.846, 6.849, 5.578], [10.156, 5.469, 10.538], [8.086, 7.696, 14.644], [8.65, 8.45, 7.729], [5.913, 5.393, 8.837], [3.911, 0.611, 9.475], [9.012, 1.155, 10.644], [9.189, 2.699, 10.961], [4.696, 2.538, 11.5], [6.073, 5.112, 10.433], [9.276, 7.689, 18.024], [8.288, 3.108, 12.241], [7.038, 2.917, 6.09], [8.05, 9.456, 9.921], [1.665, 5.462, 7.194], [1.675, 0.99, 14.377], [0.348, 6.052, 23.674], [0.579, 7.697, 13.212], [2.674, 4.432, 19.492], [7.988, 7.794, 21.665], [5.267, 0.798, 21.86], [4.017, 4.427, 18.066], [8.032, 2.542, 23.619], [4.084, 0.628, 18.0], [0.342, 2.552, 23.679], [8.083, 1.083, 15.913], [2.66, 7.982, 19.604], [10.303, 5.928, 18.161], [5.063, 6.144, 18.214], [0.34, 9.555, 23.68], [6.74, 4.293, 23.247], [7.884, 7.858, 19.39], [0.956, 4.094, 18.533], [0.445, 3.998, 14.456], [3.859, 7.809, 17.932], [9.325, 5.428, 13.037], [7.988, 4.291, 21.661], [8.032, 9.538, 23.625], [5.267, 4.298, 21.857], [1.49, 7.804, 23.251], [0.017, 0.8, 21.863], [2.732, 0.665, 19.505], [2.738, 7.809, 21.664], [6.88, 2.569, 15.335], [1.472, 9.522, 19.36], [7.988, 0.79, 21.667], [5.267, 7.801, 21.859], [9.229, 2.501, 19.993], [5.297, 9.478, 17.393], [0.015, 7.803, 21.864], [4.152, 2.549, 22.146], [6.738, 7.794, 23.25], [1.446, 9.862, 16.542], [6.702, 4.762, 13.976], [1.488, 0.803, 23.254], [8.037, 6.038, 23.62], [9.403, 2.547, 22.148], [8.892, 0.791, 17.903], [5.591, 2.546, 23.674], [2.783, 9.554, 23.624], [3.532, 2.581, 19.996], [0.352, 6.142, 16.161], [7.756, 4.203, 19.612], [5.045, 3.614, 14.557], [10.197, 2.541, 18.081], [3.95, 9.55, 20.104], [4.0, 9.669, 15.875], [7.768, 0.727, 19.565], [2.738, 4.301, 21.661], [2.788, 6.053, 23.615], [2.786, 2.556, 23.622], [9.405, 6.047, 22.148], [9.026, 9.526, 20.047], [8.929, 1.404, 14.124], [3.914, 6.11, 20.03], [9.401, 9.55, 22.151], [6.737, 0.793, 23.251], [6.463, 7.63, 17.527], [5.594, 6.047, 23.671], [4.155, 6.05, 22.142], [9.149, 6.043, 20.032], [0.017, 4.298, 21.863], [1.471, 6.416, 19.174], [8.952, 4.345, 18.071], [1.493, 4.3, 23.249], [4.151, 9.55, 22.149], [5.59, 9.546, 23.677], [2.738, 0.807, 21.667], [2.614, 0.772, 16.021], [5.743, 3.554, 10.745], [5.157, 1.13, 12.227], [3.841, 5.156, 14.667], [8.628, 4.978, 15.577], [2.638, 8.392, 16.384], [7.198, 10.231, 12.129], [7.039, 6.507, 15.469], [8.622, 3.587, 14.231], [9.555, 2.558, 16.226], [0.882, 5.846, 14.216], [0.073, 0.683, 13.464], [6.691, 2.504, 19.241], [2.465, 7.155, 15.115], [10.301, 9.499, 18.44], [6.626, 5.898, 19.445], [4.871, 2.561, 18.453], [6.614, 9.648, 19.146], [6.726, 10.238, 16.322], [1.443, 1.525, 18.163], [5.969, 5.258, 16.5], [3.941, 2.256, 15.635]]}, "structure_after_r2SCAN": {"cell_angstrom": [10.5, 10.5, 29.0], "elements": "O O Si O O Si O O O O Si Si O Si O O Si Si Si O Si O O O Si Si O O O O Si Si O O O O Si O O O O O Si O Si Si O Si O O O O Si O O O O O O O O Si O Si Si Si O O Si O O O O O Hf O O O O O O Hf Hf Hf Hf O Hf Hf O O O O O O O Hf O Hf O O O O O O Hf O Hf Hf O O Hf O Hf O O O O O Hf Hf Hf O O Hf O O O Hf O O O Hf Hf O O Hf O O O O Hf Hf O O U O O O O Li O U U O U Li O O Li O Li O O O O O", "tags": "1001110011011110011100101001010001101000000101000011000101100111111101012112212121111221111122222121122112221122212211111111222211122122121122221111111111111111111111", "positions_angstrom": [[0.175, 2.894, 11.151], [4.109, 6.675, 7.449], [1.584, 4.051, 7.972], [9.639, 9.793, 12.177], [8.892, 7.55, 11.372], [0.805, 4.396, 10.941], [2.352, 7.379, 5.696], [8.678, 5.124, 7.589], [7.42, 5.493, 10.982], [8.608, 3.4, 9.616], [1.629, 8.667, 6.416], [8.812, 5.958, 11.553], [1.364, 4.94, 12.37], [1.994, 8.727, 9.594], [3.668, 2.015, 10.275], [1.655, 8.47, 8.043], [7.398, 9.168, 8.505], [3.364, 6.808, 14.313], [8.307, 10.219, 11.32], [3.953, 3.274, 12.818], [3.836, 0.393, 6.274], [2.869, 3.189, 7.504], [3.167, 7.033, 12.737], [0.127, 3.354, 7.808], [4.022, 7.514, 11.474], [7.943, 5.652, 6.225], [7.91, 9.407, 5.405], [0.692, 8.508, 10.506], [6.96, 10.434, 7.585], [3.134, 7.717, 10.142], [5.672, 6.67, 7.869], [6.789, 10.482, 5.964], [5.194, 10.15, 5.724], [2.525, 10.238, 9.815], [4.677, 7.493, 14.932], [5.534, 3.272, 6.63], [10.25, 8.32, 11.786], [0.074, 8.82, 5.928], [6.182, 8.06, 8.565], [6.534, 6.389, 6.538], [7.602, 4.289, 5.353], [2.514, 9.981, 6.022], [3.943, 3.288, 6.275], [5.222, 10.417, 10.014], [9.007, 8.393, 6.131], [5.491, 10.226, 11.616], [3.984, 0.674, 7.88], [2.973, 6.073, 6.443], [8.116, 2.613, 7.256], [3.692, 1.853, 5.52], [5.046, 6.327, 11.148], [1.732, 4.368, 9.605], [9.042, 3.619, 8.104], [3.614, 4.779, 5.621], [7.008, 1.477, 5.32], [4.626, 8.928, 12.008], [8.846, 6.849, 5.578], [10.036, 5.382, 10.652], [7.488, 7.739, 14.706], [8.65, 8.45, 7.729], [5.913, 5.393, 8.837], [3.839, 0.613, 9.467], [8.578, 1.22, 10.917], [9.079, 2.71, 10.98], [4.574, 2.571, 11.52], [5.953, 5.19, 10.45], [8.141, 7.358, 17.583], [8.296, 3.348, 12.252], [7.038, 2.917, 6.09], [8.038, 9.536, 9.899], [1.665, 5.462, 7.194], [1.253, 1.472, 14.01], [-0.72, 5.907, 23.406], [0.38, 7.573, 13.046], [1.71, 4.298, 19.215], [6.92, 7.648, 21.397], [4.199, 0.653, 21.592], [3.033, 4.336, 17.766], [6.964, 2.396, 23.351], [3.158, 0.494, 17.75], [-0.726, 2.407, 23.411], [7.273, 0.935, 15.669], [1.661, 7.819, 19.29], [9.338, 5.713, 17.824], [4.091, 6.028, 17.955], [-0.728, 9.41, 23.412], [5.672, 4.147, 22.979], [6.89, 7.658, 19.127], [0.021, 3.938, 18.225], [-0.154, 3.909, 14.488], [2.922, 7.703, 17.666], [9.047, 5.621, 13.145], [6.92, 4.145, 21.393], [6.964, 9.393, 23.357], [4.199, 4.152, 21.589], [0.422, 7.658, 22.983], [-1.051, 0.655, 21.595], [1.796, 0.513, 19.227], [1.67, 7.664, 21.396], [6.265, 2.559, 15.242], [0.533, 9.355, 18.828], [6.92, 0.644, 21.399], [4.199, 7.656, 21.591], [8.202, 2.321, 19.776], [4.354, 9.357, 17.052], [-1.053, 7.657, 21.596], [3.084, 2.403, 21.878], [5.67, 7.648, 22.982], [0.354, 10.198, 15.648], [6.315, 4.841, 14.019], [0.42, 0.657, 22.986], [6.969, 5.892, 23.352], [8.335, 2.402, 21.88], [7.957, 0.642, 17.659], [4.523, 2.401, 23.406], [1.715, 9.409, 23.356], [2.543, 2.45, 19.718], [-0.076, 6.146, 16.027], [6.708, 4.043, 19.357], [4.541, 3.662, 14.645], [9.265, 2.362, 17.966], [2.902, 9.388, 19.855], [2.984, 9.747, 15.596], [6.73, 0.583, 19.298], [1.671, 4.156, 21.393], [1.72, 5.908, 23.347], [1.718, 2.411, 23.354], [8.337, 5.902, 21.88], [8.003, 9.343, 19.737], [8.275, 1.335, 13.985], [2.909, 5.976, 19.746], [8.333, 9.404, 21.883], [5.669, 0.648, 22.983], [5.531, 7.548, 17.439], [4.527, 5.901, 23.403], [3.087, 5.904, 21.874], [8.143, 5.949, 19.739], [-1.051, 4.152, 21.595], [0.428, 6.259, 18.949], [8.005, 4.119, 17.922], [0.425, 4.155, 22.981], [3.083, 9.405, 21.881], [4.522, 9.401, 23.409], [1.67, 0.662, 21.399], [1.834, 0.975, 15.721], [5.568, 3.666, 10.832], [5.198, 1.207, 12.207], [3.267, 5.213, 14.627], [8.175, 5.069, 15.689], [1.43, 8.61, 15.982], [6.978, 9.909, 12.155], [6.514, 6.496, 15.541], [8.195, 3.593, 14.28], [8.801, 2.449, 16.068], [0.566, 5.757, 14.173], [-0.414, 0.43, 13.82], [5.682, 2.357, 18.943], [1.964, 7.225, 14.985], [9.255, 9.469, 18.215], [5.597, 5.741, 19.25], [3.893, 2.416, 18.021], [5.55, 9.589, 18.865], [5.801, 10.182, 16.03], [0.512, 1.38, 17.918], [5.316, 5.132, 16.421], [3.413, 2.346, 15.663]]}, "run_times": ["melt and quench of 2 cells with the learned potential PET-MAD, 64 runs (166 atoms): 2,204 to 5,526 s each on 4 vCPUs (AMD EPYC, Intel Xeon).", "r²SCAN relaxation, 127 runs (166 atoms): 460 to 5,782 s each on 16 vCPUs (AMD EPYC, Intel Xeon).", "HSE06 single point, 4 runs (166 atoms): 668 to 1,312 s each on 16 vCPUs (AMD EPYC, Intel Xeon)."]}